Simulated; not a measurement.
{"formula": "Cu2CdGeTe3Se", "space_group": "Cm", "property": "electric field gradients and quadrupole couplings", "method": {"name": "r²SCAN+rVV10", "program": "dft", "known_error": "In our tests on 74 crystals, 83 quadrupole couplings of various elements lay typically 10% from the measured ones, and within 25% four times in five, though small ones can be far off."}, "notes": ["The gradients are for atoms at rest. Vzz is the tensor's principal value of largest size. A coupling is the size of eQVzz/h, for the isotope's tabulated quadrupole moment Q (Stone, IAEA, INDC(NDS)-0833, 2021). A site's number counts its element's sites in the structure's order.", "Spin–orbit coupling is left out, which can move the gradients at and beside Te. In our tests it moved some heavy elements' by next to nothing, and Bi's in Bi₂Se₃ by over half.", "The remaining notes are on the crystal's structure and ground state.", "r²SCAN+rVV10 puts Cu's and Ag's filled d levels too high, so such a compound's gap is typically 0.6 to 1.1 eV too narrow, and can close.", "With spin–orbit coupling a gap in r²SCAN+rVV10 is usually too narrow, so it needn't be nearer the real one than the gap without."], "values": {"sites": {"Cu": {"Vzz_1e21_V_per_m2": -0.91, "asymmetry": 0.36, "Vzz_axis": "at 27° to its shortest bond (to Se)", "isotope": "63Cu", "quadrupole_coupling_size_MHz": 4.82, "highest_NQR_line_MHz": 2.46}, "Cd": {"Vzz_1e21_V_per_m2": 2.48, "asymmetry": 0.15}, "Ge": {"Vzz_1e21_V_per_m2": 1.57, "asymmetry": 0.18, "isotope": "73Ge", "quadrupole_coupling_size_MHz": 7.46, "highest_NQR_line_MHz": 1.24}, "Te1": {"Vzz_1e21_V_per_m2": 42.7, "asymmetry": 0.21}, "Te2": {"Vzz_1e21_V_per_m2": 43.2, "asymmetry": 0.36}, "Se": {"Vzz_1e21_V_per_m2": 25.7, "asymmetry": 0.19}}}, "structure": {"cell": {"a": 8.552, "b": 8.569, "c": 7.204, "beta": 125.82}, "sites": [["Cu", "4b", 0, 0.2371, 0], ["Cd", "2a", 0.4844, 0, 0.4763], ["Ge", "2a", 0.0068, 0, 0.4819], ["Te", "2a", 0.628, 0, 0.2081], ["Te", "4b", 0.1345, 0.2369, 0.7635], ["Se", "2a", 0.0988, 0, 0.2198]], "relaxed_in": "r²SCAN+rVV10", "starting_structure": "a calculated one from the Open Quantum Materials Database"}, "ground_state": {"method": "r²SCAN+rVV10", "program": "dft", "energy_above_hull_meV_per_atom": 25, "magnetic_order": "none"}, "notes_on_the_results": {"notes": ["By Löwdin's projections, Cu's d orbitals hold 9.82 electrons, and dxy + dx²−y² − (dxz + dyz)/2 − dz² is −0.01, with z along the axis of Vzz. These counts move charge from anions to cations, so they compare only between sites with like neighbours, and to about 0.03 electron. A positive imbalance makes Vzz more positive, but uneven p orbitals, which aren't counted, often outweigh it."]}, "run_times": {"this_property": ["r²SCAN+rVV10 single point with electric field gradients (8 atoms, 180 k-points): 32 s on 4 vCPUs (AMD EPYC).", "r²SCAN+rVV10 single point (8 atoms, 180 k-points): 43 s on 4 vCPUs (AMD EPYC).", "Together these used 5.0 vCPU-minutes."]}}